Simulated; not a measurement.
{"formula": "DyRh4B4", "space_group": "P4_2/nmc", "property": "Bader charges", "method": {"name": "r²SCAN, with Bader's analysis of the density", "program": "our DFT code", "known_error": "In our tests on ten compounds of lanthanides with 4f in the core, our DFT code's charge on the lanthanide was 0.03 to 0.08 e higher than VASP's, and no other element's differed by more."}, "notes": ["A Bader charge is not an oxidation state: in a salt it's usually smaller, and in an alloy it also counts how the atoms share the space.", "Our own script averages the atoms' charges, and gives any maximum of the density on a bond between two like atoms of a non-metal or metalloid to those atoms.", "Electrons between the atoms, as in an electride, count as an atom's unless the density has a maximum there.", "The remaining notes are on the crystal's structure and ground state.", "Dy is calculated as trivalent, with its 4f electrons held in the core, so their moment and levels are left out. Its PAW file is pslibrary's, regenerated with an added f projector that was set by agreement with VASP."], "values": {"mean_charges_e": {"Dy": 1.76, "Rh": -0.33, "B": -0.11}, "mean_basin_volumes_Å3": {"Dy": 14.2, "Rh": 14.7, "B": 7.8}}, "structure": {"origin_choice": 2, "cell": {"a": 5.304, "c": 7.41}, "sites": [["Dy", "2a", 0.75, 0.25, 0.75], ["Rh", "8g", 0.25, 0.5016, 0.6045], ["B", "8g", 0.25, 0.0801, 0.8999]], "relaxed_in": "r²SCAN", "starting_structure": "a calculated one from the Materials Project"}, "ground_state": {"method": "r²SCAN", "program": "our DFT code", "energy_above_hull_meV_per_atom": 16, "magnetic_order_without_4f_moments": "none"}, "run_times": {"this_property": ["Our DFT code, r²SCAN single point with Bader charges (18 atoms, 490 k-points): 22 s on 16 vCPUs (AMD EPYC)."]}}